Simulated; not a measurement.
{"formula": "MgCd4S5", "space_group": "I-4", "property": "Seebeck coefficient against doping and temperature", "of": {"carriers": "electrons"}, "method": {"name": "Boltzmann equation at a constant relaxation time, on HSE06's bands with spin–orbit coupling, as our own script fitted them to its levels and r²SCAN's", "program": "The DFT code and BoltzTraP2 26.3.1", "known_error": "In our only tests with gaps over 1 eV in r²SCAN, on three oxides and TiCoSb, whose gaps reach 2.2 eV, it fell short of all 14 measured coefficients, typically by a third."}, "notes": ["BoltzTraP2 interpolated the bands from 241 k-points that symmetry leaves distinct, and misses further points near the edges by about 2 meV.", "Each mass is that of one parabolic band with as many electrons and the same conductivity or Seebeck coefficient.", "The values without an axis are for grains of all orientations side by side.", "While one sign of carrier conducts, the coefficient depends on how the relaxation time changes with energy, and not on its length. The second set of values has scattering in proportion to the density of states, which in doped crystals missed measurements by more, nearly always falling short, and sometimes had the wrong sign.", "The highest power factor is sought among the dopings of 10¹⁷ to 10²¹ per cm³ that give the coefficient the carriers' own sign, and leave the Fermi level within 0.5 eV of the gap.", "Doping only moves the Fermi level in the static crystal's bands, which is crude at 10²¹ per cm³. Phonon drag and polarons are left out, and whether the crystal can be so doped or so heated isn't calculated.", "The remaining notes are on the crystal's structure and ground state.", "The gap in r²SCAN+rVV10 is typically 20 to 30% too narrow, by our tests."], "caution": "Some of these results are doubtful; see the notes after them.", "values": {"net_doping_per_cm3": [1e+18, 1e+19, 1e+20, 1e+21], "seebeck_coefficient_microvolt_per_K": {"300 K": [-290, -118, -31, null], "600 K": [-380, -192, -61, null], "900 K": [-435, -242, -90, null]}, "seebeck_coefficient_with_scattering_by_density_of_states_microvolt_per_K": {"300 K": [-241, -82, -14, null], "600 K": [-328, -145, -29, null], "900 K": [-379, -189, -47, null]}, "seebeck_coefficient_by_axis_microvolt_per_K": {"a": {"300 K": [-290, -118, -31, null], "600 K": [-380, -192, -61, null], "900 K": [-435, -242, -90, null]}, "c": {"300 K": [-289, -118, -31, null], "600 K": [-380, -192, -61, null], "900 K": [-434, -242, -90, null]}}, "conductivity_over_relaxation_time_1e18_per_ohm_m_s": {"300 K": [0.13, 1.3, 11, null], "600 K": [0.13, 1.2, 11, null], "900 K": [0.12, 1.2, 10, null]}, "conductivity_over_relaxation_time_by_axis_1e18_per_ohm_m_s": {"a": {"300 K": [0.13, 1.3, 11, null], "600 K": [0.13, 1.2, 11, null], "900 K": [0.12, 1.2, 10, null]}, "c": {"300 K": [0.13, 1.3, 11, null], "600 K": [0.13, 1.2, 11, null], "900 K": [0.12, 1.2, 10, null]}}, "fermi_level_above_the_conduction_band_bottom_eV": {"300 K": [-0.02, 0.07, 0.34, null], "600 K": [-0.1, 0.04, 0.33, null], "900 K": [-0.2, 0.0, 0.32, null]}, "conductivity_mass_in_electron_masses": {"300 K": [0.21, 0.22, 0.26, null], "600 K": [0.22, 0.23, 0.27, null], "900 K": [0.23, 0.24, 0.27, null]}, "seebeck_mass_in_electron_masses": {"300 K": [0.2, 0.2, 0.22, null], "600 K": [0.21, 0.21, 0.22, null], "900 K": [0.21, 0.21, 0.23, null]}, "highest_power_factor_over_relaxation_time_1e10_W_per_m_K2_s": {"300 K": 1.8, "600 K": 5.0, "900 K": 9.0}, "doping_at_that_power_factor_per_cm3": {"300 K": 8e+18, "600 K": 2e+19, "900 K": 4e+19}, "seebeck_coefficient_at_that_power_factor_microvolt_per_K": {"300 K": -132, "600 K": -136, "900 K": -136}, "gap_of_these_bands_eV": 2.56}, "structure": {"cell": {"a": 9.181, "c": 5.81}, "sites": [["Mg", "2a", 0, 0, 0], ["Cd", "8g", 0.1005, 0.2981, 0.5008], ["S", "2c", 0, 0.5, 0.25], ["S", "8g", 0.0966, 0.8053, 0.7585]], "relaxed_in": "r²SCAN+rVV10", "starting_structure": "a calculated one, made by putting other elements into a structure from the Materials Project or the Crystallography Open Database and relaxing it with the learned potential PET-OMat"}, "ground_state": {"method": "r²SCAN+rVV10", "program": "dft", "energy_above_hull_meV_per_atom": 14, "magnetic_order": "none"}, "notes_on_the_results": {"notes": ["The bands are r²SCAN's, corrected by a fit to HSE06's own levels at 36 k-points. Near the edges the fit misses a point that is left out of it by about 2 meV, on average.", "The bands have a gap of 2.56 eV, against a gap of 2.02 eV in r²SCAN with spin–orbit coupling.", "Within 0.3 eV of their bottom, the conduction bands have minima at Γ (one valley).", "A null Seebeck coefficient at one doping is where the Fermi level would lie over 0.5 eV beyond the gap, which wasn't calculated."]}, "run_times": {"this_property": ["r²SCAN single point, 2 runs (10 atoms): 8 s (45 k-points) and 16 s (160 k-points) on 4 vCPUs (AMD EPYC).", "r²SCAN single point with band energies, 2 runs (10 atoms, 45 k-points): 8 s (bands at 3 k-points) and 15 s (bands at 42 k-points) on 4 vCPUs (AMD EPYC).", "r²SCAN+SOC single point with band energies, 5 runs (10 atoms, 45 k-points): from 8 s (bands at 7 k-points) to 34 s (bands at 124 k-points) on 16 vCPUs (AMD EPYC), summing to 98 s.", "Gaussian-process model of a hybrid's correction to the bands, 3 runs: 2 s each on 4 vCPUs (AMD EPYC), summing to 6 s.", "HSE06+SOC single point with band energies, 2 runs (10 atoms, 3×3×3 k-mesh, light settings): 2.2 min (bands at 12 k-points) and 2.6 min (bands at 18 k-points) on 16 vCPUs (AMD EPYC).", "BoltzTraP2, band interpolation and Boltzmann transport (10 atoms, 14 bands, 241 irreducible k-points): 5 s on 4 vCPUs (AMD EPYC).", "BoltzTraP2, band interpolation and search for valleys (10 atoms, 14 bands, 241 irreducible k-points): 3 s on 4 vCPUs (AMD EPYC).", "Together these used 1.8 vCPU-hours."]}}